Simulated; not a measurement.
{"formula": "ZnSnAsP", "space_group": "I2_12_12_1", "property": "point defect", "of": {"defect": "Gd on Zn's site"}, "method": {"name": "HSE06 supercell at one k-point, with the atoms held where r²SCAN left them after a search in PBEsol, and corrected for its size, with the 4f electrons of Gd held in the core, as many as Gd³⁺ has", "program": "VASP 6.6.1, with our DFT code for the band gap and the permittivities, and pydefect 0.10.1 for the correction", "known_error": "This sort of defect wasn't checked systematically, but donors' levels deeper than 0.1 eV were 0.3 eV from measured ones on average, and anion vacancies' 0.5 eV; any level at which the 4f shell of Gd gains or loses an electron is missing, and so is any charge that needs one."}, "notes": ["Charges from +1 to −3 were calculated, in a supercell of 48 atoms whose images lie 10.8 Å apart. There, at one mean-value k-point, away from Γ, VASP relaxed 23 defect structures with PBEsol, and then, with r²SCAN, the best at each charge that the defect held. A relaxation stops, often at its first step in the second functional, once it is predicted to gain under 4 meV more in the first or 8 meV in the second, and that gain is counted. One that runs out of steps may have up to 50 meV left. The size correction (after Kumagai and Oba) uses a static permittivity of 14.1 to 14.3 by axis.", "The 4f electrons of Gd are held in the core, so any band edge, level or trapping that they would bring is left out.", "Only the nearest neighbours are listed, so longer bonds may be left out.", "A shallow level's depth isn't the hybrid's own, since the model takes its mass and permittivity from the study in r²SCAN."], "structure": {"cell": {"a": 5.737, "b": 5.766, "c": 11.557}, "sites": [["Zn", "4c", 0, 0.25, 0.1164], ["Sn", "4c", 0, 0.25, 0.6236], ["As", "4a", 0.779, 0, 0.25], ["P", "4b", 0.25, 0.0169, 0]], "relaxed_in": "r²SCAN", "starting_structure": "a calculated one, made by putting other elements into a structure from the Materials Project or the Crystallography Open Database and relaxing it with the learned potential PET-OMat"}, "values": {"host_band_gap_eV": 1.14, "stable_charges": [1, 0], "transition_levels": [{"charges": "+1/0", "above_valence_band_eV": 1.14, "below_conduction_band_eV": 0.0, "kind": "shallow donor"}]}, "ground_state": {"method": "r²SCAN", "program": "our DFT code", "energy_above_hull_meV_per_atom": 5, "magnetic_order": "none"}, "notes_on_the_results": {"notes": ["VASP then ran HSE06 on three of the defect's structures and on the perfect cell, with the atoms held. Those are the states that were stable in r²SCAN or might become so, and the hybrid hasn't tested any other charge. The valence-band top is the perfect cell's highest level, moved by r²SCAN's step from its k-point to the true top, and the gap of 1.1 eV is HSE06's by our DFT code. These values leave out spin–orbit coupling, which narrows the ground state's gap by 0.06 eV.", "As the Fermi level rises through the gap, the defect's charge goes from +1 to 0. (+1/0) is shallow: no deeper state of its electron was found, and a hydrogen-like model with a calculated band mass of 0.085 free-electron masses binds it by under 0.01 eV. No negative state was found to be stable in the gap (though the crossing (+1/−1) lies only 0.30 eV inside the conduction band).", "Counting from the valence-band top, the study from r²SCAN's energies, in the same gap, has (+1/0) shallow, under 0.01 eV from the conduction-band bottom by a hydrogen-like model.", "At a charge of +1, it has 2 P at 2.68 Å and 2 As at 2.75 Å, where Zn had 2 P at 2.38 Å and 2 As at 2.46 Å.", "The remaining notes are on the crystal's structure and ground state.", "At its size, the gap in r²SCAN is typically 20 to 40% too narrow, by our tests, and can be under half the real one."]}, "run_times": {"this_property": ["Our DFT code, r²SCAN single point (8 atoms, 48 k-points): 7 s on 4 vCPUs (AMD EPYC).", "Our DFT code, HSE06 single point with band energies (8 atoms, 75 k-points, bands at 1 k-point): 56 s on 16 vCPUs (AMD EPYC).", "Our DFT code, r²SCAN single point with band energies (8 atoms, 5×5×5 k-mesh, bands at 4 k-points): 12 s on 4 vCPUs (AMD EPYC).", "Our DFT code, r²SCAN DFPT Γ-point phonons, permittivity and Born charges with their ground state (8 atoms, 200 k-points, further k-points of its own for the field's response): 6.9 min on 16 vCPUs (AMD EPYC).", "pydefect, finite-size charge corrections, 27 runs: 2 to 6 s each on 4 vCPUs, summing to 82 s.", "Its runs, timed or not, include those on the perfect crystal, and the semilocal search for the defect's structures."]}}